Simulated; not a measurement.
{"formula": "Co2MnSn", "space_group": "Fm-3m", "property": "core-level shift in X-ray photoemission", "of": {"line": "Co 2p", "reference": "CoTe₂, in space group 164"}, "method": {"name": "r²SCAN without spin–orbit coupling, with a core electron lifted to the Fermi level on one atom in a supercell of 32 atoms, and the valence electrons relaxed (ΔSCF). Our own script subtracts the reference crystal's result", "program": "VASP 6.6.1", "known_error": "Our only tests on magnets were ten lines of Fe, Co, Ni, NiO, Co₃Sn₂S₂, CuBi₂O₄ and VN (to which r²SCAN gives moments), of which divalent Cu's lay 1.5 eV below the measured one, and the others from 0.7 below to 0.4 above, while in ionic oxides without moments most lines were about 1 eV too high."}, "notes": ["A positive shift is a higher binding energy than the reference's. The initial-state part is from the level's depth in the ground state, and the screening part is positive where the hole is screened less well than in the reference. Satellites, vibrations and surfaces are left out.", "The level's depth is from the crystal's own cell, and the screening part from two runs of the supercell with the same settings, with the hole and without. There the hole's atom is a species of its own, and the others may have softer PAW files.", "The reference was calculated at its structure as relaxed in r²SCAN+rVV10.", "The remaining notes are on the crystal's structure and ground state.", "A non-collinear magnetic order, of which none was calculated, may be lower.", "r²SCAN can give a metal moments that are too large, or that the real one lacks, and can choose the wrong order."], "caution": "Some of these results are doubtful; see the notes after them.", "values": {"binding_energy_from_the_fermi_level_eV": 777.79, "binding_energy_shift_eV": -0.27, "initial_state_part_eV": -0.16, "screening_part_eV": -0.11, "counted_from": "the Fermi level", "reference_counted_from": "the Fermi level"}, "structure": {"cell": {"a": 5.951}, "sites": [["Co", "8c", 0.25, 0.25, 0.25], ["Mn", "4a", 0, 0, 0], ["Sn", "4b", 0.5, 0.5, 0.5]], "relaxed_in": "r²SCAN", "starting_structure": "a measured one from the Crystallography Open Database"}, "ground_state": {"method": "r²SCAN", "program": "our DFT code", "energy_above_hull_meV_per_atom": 0, "magnetic_order": "ferromagnetic"}, "notes_on_the_results": {"notes": ["The spins were started in the crystal's ferromagnetic order. The reference, CoTe₂, is calculated with no moments allowed, so any shift includes what the moments themselves do. The calculated moment on Co, if it is real, would split the line into a multiplet. That is left out, since the level is averaged over both spins, so a spectrum's tallest peak may lie elsewhere. The hole changes its atom's valence moment from 1.1 to 0.4 μB. A real line then has satellites, and this is the energy of its best screened part."]}, "run_times": {"this_property": ["VASP, r²SCAN ground state with its core levels, 2 runs: 1.9 min (3 atoms, 3,600 k-points) and 2.6 min (4 atoms, 16×16×16 k-mesh, spin-polarised) on 16 vCPUs.", "VASP, r²SCAN ΔSCF core-level binding energy from a ground state and a core-hole run, 2 runs: 18 min (54 atoms, 25 k-points) and 19 min (32 atoms, 4×4×4 k-mesh, spin-polarised) on 16 vCPUs (AMD EPYC).", "Together these used 11 vCPU-hours.", "Its runs, timed or not, include those on its reference."]}}